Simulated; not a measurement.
{"kind": "the pinning of a ferroelectric domain wall by a point defect", "material": "HfO₂", "phase": "the polar orthorhombic phase (Pca2₁), with its long axis a, its polar and spacer layers of oxygen stacked along b, and its polar axis c. Its non-polar parent is taken as the cubic fluorite", "condition": "on its own relaxed lattice", "wall": "180° wall on (010), with the tetragonal pattern kept and the polar layers in register", "domains": "B is A under the operation (−a,b,−c) about a cation's site of the cubic fluorite. The tetragonal pattern is the oxygen columns' alternating shift along a.", "route": "As the wall moves, each oxygen stays within its own tetrahedron of cations.", "defect": "Gd in place of Hf, with a charge of −1", "site": "at (0, 0, 0) of the non-polar parent's cell", "method": "Plane-wave PAW DFT at 0 K, with no applied field and no zero-point energy, in our DFT code, whose builds are named with the runs below. The main method is r²SCAN+rVV10, on whose forces the structures were relaxed. The periodic cell has 216 sites and two walls, and is 45 Å long. Its vectors are held at the clean cell's, midway through a step. The defect repeats every 7.3 Å along the wall, one to 53 Å², and every energy is for that area. A uniform background balances its charge, with no correction. Its images make a charged sheet, whose field can attract a wall that is more polarisable than a domain. One wall was put at 4 places, 5.0 Å apart. At each, the defect began on its own site, wherever the switching had carried that, and its diffusion wasn't searched. Deep in a domain the defect lies 13.8 Å or more from either wall. Each time DFT relaxed it, the learned potential PET-MAD then relaxed 11 shaken copies, and DFT tried the lowest other forms that it found, and those from the wall's other places, if any. PET-MAD also relaxed up to 10 starts each time with one nearby oxygen moved by about 1 Å. DFT tried up to three low forms from those, and any like forms from the other places, short of a hop, which lowered none of the structures. A wall's stated distance leaves out any slide or lean of under a fifth of a step. At its lowest place, the host's moves and any empty site count from a clean cell whose wall lies only about there, which can shift them by 0.1 Å or more. A climbing elastic band joins each place to the next. It began on the clean wall's path, and on another too where PET-MAD found a lower one from other orders of the moving rows. The values in r²SCAN, PBEsol, LDA and HSE06 are single points on the main method's structures, stretched to each one's own lattice, which tend to agree better than separate relaxations would. At this wall the LDA can favour the form halfway through a step, where it usually has no point. So its barriers, which count from a band's ends, can lie far under its highest climbs, as they did by 21 to 69% in three alloys that are rich in Zr. Our DFT code's energies are on a shifted 2×2×1 k-mesh, at a cutoff of 540 eV (510 in HSE06). Its search for lower electronic states was on for each of those points, which were closed shells, without spin. Gd's 4f shell is held in the core, as in a 3+ ion.", "numerical_checks": "For 55 cases in AlN, GaN and ZnO, a cell of 1.5 or 2 times the area, with longer columns, changed 54 bindings by 0.012 eV on average (7% of their mean size, and 0.15 eV at most, though some under 0.04 eV rose by half or more), and one by 0.22 eV, or 46% (GaN's N vacancy with a charge of +3, which took another form in the wider cell). But the barrier through the defect, less the clean wall's, fell in 46 of the 47 that have one, on average by about 100% of its mean size, and in nine enough to change its sign. For three defects in PbTiO₃, at 2.25 times the area, those two changes were 27% and 87%. For six at HfO₂'s Pbca wall, at twice the area, they were 7% and 104%, and for a charged vacancy the second changed sign. At another of HfO₂'s (010) walls three bindings fell by 8 to 38%, most for a charged vacancy that had held the wall partway through a step. So barriers, and such bindings, hold only for the cell that is named. Other walls of fluorites, and the niobates, hadn't been compared so. In 16 cases VASP's bindings on the same structures differed by 4% on average. Three times as many shaken copies changed none of 15 defects in AlN, HfO₂ and PbTiO₃ by over 1 meV, but shakes can miss a lower form altogether. Only fluorites can have had such starts, and the method says if they did. ", "series": ["The 180° wall on (010), with the tetragonal pattern kept and the polar layers in register, moving so that each oxygen stays within its own tetrahedron of cations, in HfO₂, on its own relaxed lattice, with a defect at (0, 0, 0) of the non-polar parent's cell, in a supercell of 216 sites, changing the defect", "The 180° wall on (010), with the tetragonal pattern kept and the polar layers in register, moving so that each oxygen stays within its own tetrahedron of cations, with Gd in place of a cation, with a charge of −1, at (0, 0, 0) of the non-polar parent's cell, in a supercell of 216 sites, changing the crystal"], "lab_check": "No measured wall energy, barrier or binding energy was found for HfO₂ or ZrO₂, so these values are unchecked. Of the first twelve 180° walls calculated in Hf₀.₅Zr₀.₅O₂, the main method's lowest is the one that is locally Pbca, which is the one that has been imaged (PMC8814215). That is a weak test, since earlier calculations agree. A preprint's line scans find more La at two of HfO₂'s walls than in the domains (arXiv:2603.15041), and our mark, set beforehand, was that La paired with a vacancy binds by over 0.05 eV at more than half of the walls. It does so at four of the six that were calculated, one of them by only 0.07 eV, and the other two give no binding, since the vacancy hops. That too is weak, as it tests only a sign, and our rule for telling a hop was settled after those runs.", "frame": "The wall lies in the xy plane, with the domain A above it and B below, and a step moves it upwards, so that B grows. From the non-polar parent, A's cations are shifted against its anions towards +x, and B's towards −x, and at a 90° wall both towards +z as well. A row is a line of atoms along x.", "meanings": "The binding energy is how far the lowest of the wall's places lies below the defect deep in the domain that it prefers. It's about zero or negative for a defect that repels the wall. The highest climb is the largest rise from any place to a later one as the wall passes, where steps beyond those calculated are taken to have the clean barrier.", "binding_energy_eV": {"r²SCAN+rVV10": 0.066, "r²SCAN": 0.056, "PBEsol": 0.055, "LDA": 0.076, "HSE06": 0.048}, "energy_deep_in_B_less_that_deep_in_A_eV": {"r²SCAN+rVV10": -0.001, "r²SCAN": 0.001, "PBEsol": -0.001, "LDA": -0.002, "HSE06": 0.002}, "clean_wall's_barrier_eV": {"r²SCAN+rVV10": 0.264, "r²SCAN": 0.282, "PBEsol": 0.234, "LDA": 0.191, "HSE06": 0.254}, "barrier_of_the_step_through_the_defect_upwards_and_downwards_eV": {"r²SCAN+rVV10": [0.039, 0.298], "r²SCAN": [0.045, 0.268], "PBEsol": [0.024, 0.253], "HSE06": [0.027, 0.228]}, "highest_climb_to_pass_the_defect_upwards_and_downwards_eV": {"r²SCAN+rVV10": [0.453, 0.519], "r²SCAN": [0.437, 0.493], "PBEsol": [0.416, 0.471], "LDA": [0.419, 0.497], "HSE06": [0.399, 0.447]}, "as_the_wall_passes": {"states": ["defect deep in A", "wall 8.8 Å below the defect", "top of band 1", "wall 3.8 Å below the defect", "top of band 2", "wall 1.3 Å above the defect", "top of band 3", "wall 6.2 Å above the defect", "defect deep in B"], "energies_eV": {"r²SCAN+rVV10": [0.0, 0.015, 0.453, 0.191, 0.231, -0.067, 0.22, -0.039, -0.001], "r²SCAN": [0.0, 0.014, 0.437, 0.167, 0.212, -0.056, 0.228, -0.036, 0.001], "PBEsol": [0.0, 0.013, 0.416, 0.174, 0.198, -0.055, 0.2, -0.038, -0.001], "LDA": [0.0, 0.013, 0.419, 0.202, 0.195, -0.078, 0.163, -0.045, -0.002], "HSE06": [0.0, 0.013, 0.399, 0.153, 0.181, -0.048, 0.206, -0.036, 0.002]}}, "in_r²SCAN+rVV10": {"clean_wall_energy_mJ_per_m2": 420, "single_domain": {"lattice_Å": {"a": 5.231, "b": 5.018, "c": 5.043}, "change_of_polarisation_as_the_wall_passes_by_Berry_phases_µC_per_cm2": 108.0}, "deep_in_A": {"Gd in place of Hf": {"distances_to_the_nearest_counter_ions_Å": [2.18, 2.25, 2.29, 2.32, 2.33, 2.33, 2.37, 3.14], "Bader_charge": 2.2}, "furthest_move_of_a_host_atom": "O, by 0.22 Å"}, "deep_in_B": {"Gd in place of Hf": {"distances_to_the_nearest_counter_ions_Å": [2.18, 2.25, 2.29, 2.32, 2.33, 2.33, 2.37, 3.14], "Bader_charge": 2.2}, "furthest_move_of_a_host_atom": "O, by 0.22 Å"}, "at_the_lowest_of_the_wall's_places": {"Gd in place of Hf": {"distances_to_the_nearest_counter_ions_Å": [2.17, 2.24, 2.28, 2.3, 2.38, 2.44, 2.48, 2.75], "Bader_charge": 2.21}, "furthest_move_of_a_host_atom": "O, by 0.29 Å"}}, "from_the_last_filled_level_to_the_first_empty_one_on_the_k-mesh_deep_in_A_deep_in_B_and_at_the_lowest_place_eV": {"about": "The charged sheet bends the bands across this cell, which can narrow these by 1 eV or more, and in a squat cell its images can widen them. So they're neither the crystal's gap nor a lone defect's level.", "r²SCAN+rVV10": [4.74, 4.74, 4.37], "HSE06": [5.81, 5.82, 5.45], "with_the_walls_and_no_defect": {"r²SCAN+rVV10": 4.94, "HSE06": 6.09}}, "structure_in_r²SCAN+rVV10": {"about": "The atoms within 3.9 Å of the defect at the lowest of the wall's places, in Å from it.", "atoms": ["Gd 0.000 0.000 0.000", "O -1.014 0.730 -1.775", "O -1.424 -1.147 1.286", "O 1.840 -0.875 -1.029", "O 1.212 1.290 1.466", "O 1.201 -1.574 1.317", "O -0.932 -2.001 -1.039", "O -1.422 1.473 1.395", "O 1.526 1.722 -1.504", "Hf 2.340 -0.117 2.484", "O -0.778 3.203 -0.919", "Hf -0.213 -2.525 2.440", "Hf 2.377 0.102 -2.641", "Hf 2.462 -2.574 0.048", "Hf -0.176 2.400 -2.648", "O 0.582 -0.700 3.507", "O -3.387 -0.793 -1.022", "Hf -2.598 -2.528 0.069", "Hf -2.696 -0.080 2.452", "Hf 2.445 2.703 0.069", "Hf -0.162 2.724 2.485", "Hf -2.582 2.657 0.048", "Hf -2.713 0.113 -2.665", "Hf -0.166 -2.822 -2.638"]}, "run_times": ["r²SCAN+rVV10 relaxation of the unit cell in our DFT code, with starts or steps proposed by the learned potential PET-MAD, and its Berry phases (12 atoms): 73 s on 8 vCPUs (AMD EPYC).", "r²SCAN+rVV10 relaxations and elastic bands of a clean wall in our DFT code, with starts or steps proposed by the learned potential PET-MAD (108 atoms): 2,751 s on 8 vCPUs (AMD EPYC).", "r²SCAN+rVV10 single points in our DFT code, with a search for lower electronic states (108 atoms): 905 s on 8 vCPUs (AMD EPYC).", "r²SCAN+rVV10 relaxations and elastic bands of the clean wall in the defect's cell, in our DFT code, with starts or steps proposed by the learned potential PET-MAD (216 atoms): 2,625 s on 32 vCPUs (AMD EPYC).", "r²SCAN+rVV10 relaxations of the defect with the wall at one place, in our DFT code, with starts or steps proposed by the learned potential PET-MAD, 6 runs (216 atoms): 261 to 414 s each on 16 vCPUs (AMD EPYC).", "r²SCAN+rVV10 relaxations in our DFT code, where the defect's forms at the wall's places differed, from each other's: 5 s on 16 vCPUs (AMD EPYC).", "a search by the learned potential PET-MAD for forms of the defect with one anion moved far, and r²SCAN+rVV10 relaxations in our DFT code of any low ones, 6 runs: 109 to 183 s each on 16 vCPUs (AMD EPYC, Intel Xeon).", "r²SCAN+rVV10 elastic bands of one step of the wall, in our DFT code, with starts or steps proposed by the learned potential PET-MAD, 3 runs (216 atoms): 1,607 to 2,462 s each on 16 vCPUs (AMD EPYC).", "r²SCAN+rVV10 single points in our DFT code, with a search for lower electronic states, 2 runs (216 atoms): 1,195 to 5,290 s each on 16 vCPUs (AMD EPYC, Intel Xeon).", "r²SCAN relaxation of the unit cell in our DFT code, with starts or steps proposed by the learned potential PET-MAD, and its Berry phases (12 atoms): 61 s on 8 vCPUs (AMD EPYC).", "r²SCAN single points in our DFT code, with a search for lower electronic states, 2 runs (216 atoms): 1,281 to 2,220 s each on 16 vCPUs (AMD EPYC).", "PBEsol relaxation of the unit cell in our DFT code, with starts or steps proposed by the learned potential PET-MAD, and its Berry phases (12 atoms): 63 s on 8 vCPUs (AMD EPYC).", "PBEsol single points in our DFT code, with a search for lower electronic states, 2 runs (216 atoms): 302 to 2,230 s each on 16 vCPUs (AMD EPYC).", "LDA relaxation of the unit cell in our DFT code, with starts or steps proposed by the learned potential PET-MAD, and its Berry phases (12 atoms): 55 s on 8 vCPUs (AMD EPYC).", "LDA single points in our DFT code, with a search for lower electronic states, 2 runs (216 atoms): 310 to 1,542 s each on 16 vCPUs (AMD EPYC).", "HSE06 relaxation of the unit cell in our DFT code, with starts or steps proposed by the learned potential PET-MAD (12 atoms): 63 s on 8 vCPUs (AMD EPYC).", "HSE06 single points in our DFT code, with a search for lower electronic states, 2 runs (216 atoms): 168 to 322 s each on one H200."]}